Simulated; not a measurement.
{"step": "CH3CHC* → CH2CHC* + H*", "face": "ε-TaN(10-11)", "about": "Part of a network of reactions for the thermal atomic layer deposition of TaN on itself. The slab was cut from the crystal at rev-vdW-DF2's lattice (a = 5.210, c = 2.913 Å), and is 9.2 Å thick, with its lowest 58% of atoms held and N outermost. In rev-vdW-DF2 it had the lowest surface energy of 12 endings with the film's own formula, of 4 low-index faces that aren't polar, each in its smallest cell. In rev-vdW-DF2's tests of this slab with Cl, CO and an adatom, a finer k-mesh than the energies' moved an energy of adsorption by up to 0.02 eV (0.7%), a wider cell (where the site was the same) by 0.006 eV (0.3%), and more held layers by 0.03 eV (1.1%), where the percentages are of those energies' mean size. Vibrations are taken on a rigid slab, so by the reduced mass the stretch of a bond to one of its N, other than H's, can be a quarter or more too low. The film is taken to be this form of the crystal, though it may grow in another, or be amorphous.", "method": "Plane-wave PAW DFT in our DFT code. rev-vdW-DF2 made the structures and vibrations, from starts that learned potentials proposed, and r²SCAN+rVV10, optB88-vdW and RPBE are single points on those structures. optB88-vdW is close kin to rev-vdW-DF2, so their agreement shows little, and RPBE has no dispersion, so it binds large fragments too weakly. A star marks what is adsorbed. Each fragment is alone in its cell on a clean face, where a film that grows is crowded and rough. Energies are electronic, with no zero-point energy unless they say so. The slab is Ta48N48, with its lowest 56 atoms held, in a cell of 1.12 nm² by 25 Å, with a dipole correction. Its k-mesh is 2×2 shifted for structures and 3×3 shifted for energies, which are extrapolated from a Gaussian smearing of 0.2 eV. Each energy had a search for lower electronic states. rev-vdW-DF2's also tested for a magnet, and the other methods have spin only where it found one. Wavenumbers are with the slab held still, so by the reduced mass the stretch of a bond to one of its atoms is too low, by up to about half where that atom is much the lighter. Reactants and products are each at their lowest found, and apart, from runs that aren't among those timed here. Atoms count as bonded within 1.22 times the sum of their covalent radii plus 0.1 Å, and hollows of different stacking aren't told apart.", "search": "The learned potential PET-MAD began 18 scans and 40 guesses with the bonds half made, and refined the lowest, which it also tried at 24 other places. Another learned potential climbed from 32 copies of the lowest tops. DFT tried 4 of the lowest paths, and a lower one may exist. Moves between sites and conformers are taken to be faster than the step. One calculator jumped between all these structures, which is the likely cause of any warning on its trajectory's energy.", "known_errors": ["Against 15 barriers of small molecules on Ru, Rh, Ir and NiAl, derived from measurements (three are those of functionals that match molecular beams, one of them RPBE), the mean absolute error was 0.41 eV (46% of the mean size) in rev-vdW-DF2, 0.50 (55%) in r²SCAN+rVV10, 0.35 (39%) in optB88-vdW and 0.16 (18%) in RPBE. On average rev-vdW-DF2 put the 7 from the gas 0.56 eV (77%) too low, the 5 splittings on the surface 0.29 eV (31%) too low and the 3 recombinations 0.28 eV (22%) too high. In rev-vdW-DF2, 29 differences between them of over 0.2 eV (0.87 on average) were 58% off, and 86% had the right sign. So rev-vdW-DF2 missed our pass mark (0.2 eV and 25%, with differences under 50% off and 85% right in sign). RPBE met it. Trends between faces are barely tested. No measured case had a halogen, a precursor or a large ligand, or was on Mo or a silicide.", "A random 162 steps were searched again on PET-MAD alone, about three times as hard and from another seed. In rev-vdW-DF2 its top was over 0.1 eV lower (about 14% of a typical barrier) in 24, and that much higher in 11. Only 10 of the lower ones were converged saddles that lead to the products, and those were at most 0.5 eV lower.", "As a test of the program alone, VASP made r²SCAN+rVV10 single points on the same structures for 1099 steps of smaller fragments without spin. Its barriers differed from our DFT code's by a mean 0.004 eV (0.6% of their mean size), and by at most 0.03."], "outcome": "The top is a saddle that was converged on DFT's forces, with a negative curvature along its mode. DFT relaxations from its two sides gave the structures before and after it. Those could stop at 0.05 eV/Å, so either may be a shelf and no true minimum.", "top_above_the_reactants_eV": {"rev-vdW-DF2": 0.69, "r²SCAN+rVV10": 0.65, "optB88-vdW": 0.73, "RPBE": 0.9, "range": "0.25 eV, 34% of their mean size (0.08 eV without RPBE)"}, "reaction_energy_eV": {"rev-vdW-DF2": -0.76, "r²SCAN+rVV10": -0.97, "optB88-vdW": -0.7, "RPBE": -0.36, "range": "0.61 eV, 87% of their mean size (0.27 eV without RPBE)", "signs": "agree"}, "rates": {"about": "By transition-state theory, at kT/h over the highest in free energy of the top and the two sides, with no tunnelling, diffusion or count of equivalent paths. Where two fragments meet, a constant is per site, and is to be multiplied by both coverages. The adsorbate's atoms vibrate harmonically on a rigid slab, with imaginary modes and those under 50 cm⁻¹ raised to that, which understates the entropy of what is loosely bound.", "°C": [200, 300, 400], "forward": {"rev-vdW-DF2_zero_point_change_to_the_top_eV": -0.11, "rev-vdW-DF2_prefactor_over_the_top_at_300_°C_per_s": "1.1e+12", "log10_rate_constant_per_s": {"rev-vdW-DF2": [5.9, 7.0, 7.8], "r²SCAN+rVV10": [6.3, 7.3, 8.0], "optB88-vdW": [5.4, 6.6, 7.4], "RPBE": [3.7, 5.1, 6.2], "range": [2.6, 2.2, 1.8], "range_without_RPBE": [0.9, 0.7, 0.6]}}, "backward": {"rev-vdW-DF2_zero_point_change_to_the_top_eV": -0.01, "rev-vdW-DF2_prefactor_over_the_top_at_300_°C_per_s": "1.9e+13", "log10_rate_constant_per_s": {"rev-vdW-DF2": [-2.1, 0.7, 2.6], "r²SCAN+rVV10": [-3.9, -0.9, 1.3], "optB88-vdW": [-1.9, 0.8, 2.7], "RPBE": [0.0, 2.4, 4.0], "range": [3.9, 3.3, 2.7], "range_without_RPBE": [2.0, 1.7, 1.4]}}}, "in_rev-vdW-DF2": {"apart": {"CH3CHC*": "C to 3 Ta; C to 1 Ta", "CH2CHC*": "C to 3 Ta; C to 2 Ta; C to 1 Ta", "H*": "H to 2 Ta"}, "along_the_path": {"before": {"eV_against_the_top_on_the_structures_mesh": -0.69, "parting_C4–H6_Å": 1.1, "bonded": "C to 3 Ta; C to 1 Ta"}, "top": {"eV_against_the_top_on_the_structures_mesh": 0.0, "parting_C4–H6_Å": 1.6, "bonded": "C to 3 Ta; C to 1 Ta (×2); H to 1 Ta"}, "after": {"eV_against_the_top_on_the_structures_mesh": -0.9, "parting_C4–H6_Å": 2.95, "bonded": "C to 3 Ta; C to 1 Ta (×2); H to 3 Ta"}}, "at_the_top": {"bonds_to_the_slab_Å": {"C1–Ta(s)": [2.14, 2.31, 2.37], "C2–Ta(s)": [2.35], "C4–Ta(s)": [2.43], "H6–Ta(s)": [1.91]}, "own_bonds_Å": {"C1–C2": 1.42, "C2–H3": 1.1, "C2–C4": 1.44, "C4–H5": 1.1, "C4–H7": 1.09}, "bader_charge_e": -1.3, "bader_charges_e": {"C1": -0.96, "C2": -0.11, "H3": 0.03, "C4": -0.16, "H5": 0.07, "H6": -0.22, "H7": 0.05}, "work_function_eV": {"clean": 4.28, "with_it": 4.03}, "d_band_centre_of_the_bonded_atoms_when_clean_eV": 0.94, "largest_move_of_a_slab_atom_Å": 0.19, "wavenumbers_cm-1": "976i 135 173 227 345 456 511 581 695 886 955 1021 1086 1148 1201 1353 1404 1501 2970 3005 3094", "structure_Å": "C1 0.00 0.00 0.49; C2 0.28 0.79 1.63; H3 1.26 0.74 2.12; C4 -0.53 1.96 1.90; H5 -1.61 1.85 1.79; H6 -0.42 3.19 0.88; H7 -0.21 2.60 2.73; Ta(s) 1.50 -0.72 -1.20; Ta(s) -1.83 -0.65 -0.77; Ta(s) 0.16 1.93 -0.43"}}, "run_times": ["a search for a fragment's poses with the learned potential PET-MAD (103 atoms): 775 s on 16 vCPUs (Intel Xeon).", "a search for a step's saddles with the learned potential PET-MAD (103 atoms): 801 s on 16 vCPUs (AMD EPYC).", "rev-vdW-DF2 search for a saddle and its ends in our DFT code, with the learned potential PET-MAD choosing the steps, 2 runs (103 atoms): 510 to 1,276 s each on 16 vCPUs (AMD EPYC).", "rev-vdW-DF2 relaxation of a slab in our DFT code (96 atoms): 72 s on 16 vCPUs (AMD EPYC).", "rev-vdW-DF2 single point on a slab in our DFT code, with a search for lower electronic states, 3 runs (96 to 103 atoms): 51 to 1,028 s each on 16 vCPUs (AMD EPYC, Intel Xeon).", "r²SCAN+rVV10 single point on a slab in our DFT code, with a search for lower electronic states, 2 runs (96 to 103 atoms): 279 to 514 s each on 16 vCPUs (AMD EPYC, Intel Xeon).", "optB88-vdW single point on a slab in our DFT code, with a search for lower electronic states, 2 runs (96 to 103 atoms): 78 to 129 s each on 16 vCPUs (AMD EPYC, Intel Xeon).", "RPBE single point on a slab in our DFT code, with a search for lower electronic states, 2 runs (96 to 103 atoms): 88 to 153 s each on 16 vCPUs (AMD EPYC, Intel Xeon).", "searches for saddles and their ends with a learned potential, and not DFT (103 atoms): 22 s on one shared H100.", "rev-vdW-DF2 force constants of an adsorbate by finite differences in our DFT code, 2 runs (103 atoms): 456 to 922 s each on 16 vCPUs (AMD EPYC)."]}